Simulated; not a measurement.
{"formula": "Tl3Cu2CdF9", "space_group": "P-3m1", "property": "magnetic ground state among collinear orders", "method": {"name": "r²SCAN", "program": "dft", "known_error": "On oxides and halides that come out as metals without a U in our tests, it told rightly whether a magnet has a net moment or is an antiferromagnet in 25 of 44, and gave moments to 32 of 38 that have no magnetic order. Its competing phases and elements may have used any of our builds. Put on one zero, their energies agreed within 0.13 meV per atom in nine of ten, but about one magnetic run in fifty ended in another state."}, "notes": ["The moments are spins alone, and a site's is that within a sphere whose radius is about 0.4 of its atom's shortest bond.", "A label such as F1 counts that element's sites, in the structure's order.", "The values with spin–orbit coupling rest on a further run, with no atom moved and the spins started along c. All the others leave it out.", "Without a U, r²SCAN can turn an insulating oxide or halide with moments into a metal.", "r²SCAN can give a metal moments that are too large, or that the real one lacks, and can choose the wrong order."], "caution": "Some of these results are doubtful; see the notes after them.", "structure": {"cell": {"a": 5.911, "c": 7.277}, "sites": [["Tl", "1a", 0, 0, 0], ["Tl", "2d", "1/3", "2/3", 0.3312], ["Cu", "2d", "1/3", "2/3", 0.8466], ["Cd", "1b", 0, 0, 0.5], ["F", "3e", 0.5, 0, 0], ["F", "6i", 0.1745, 0.8255, 0.6818]], "relaxed_in": "r²SCAN", "starting_structure": "a calculated one from the Alexandria database"}, "values": {"magnetic_order": "ferromagnetic", "kind_of_order_is_decided_in_this_method": false, "net_moment_μB_per_formula_unit": 2.0, "magnetisation_T": 0.11, "site_moments_μB": {"Cu": 0.77, "F1": 0.09, "F2": 0.04}, "spin_polarisation_at_fermi_level_percent": -100, "whole_band_gap_of_the_insulating_spin_eV": 3.96, "with_spin_orbit": {"sizes_of_spin_moments_μB": {"Cu": 0.77}, "net_spin_moment_μB_per_formula_unit": 1.99}, "without_it_on_the_same_k_points": {"sizes_of_spin_moments_μB": {"Cu": 0.77}, "net_spin_moment_μB_per_formula_unit": 2.0}, "list_of_orders": [{"order": "parallel spins", "energy_meV_per_magnetic_atom": 0}, {"order": "spins opposed in none of the Cu–Cu pairs at 4.08 Å and all at 6.09 Å", "energy_meV_per_magnetic_atom": 3.1}, {"order": "spins opposed in 1/6 of the Cu–Cu pairs at 4.08 Å and 1/3 at 6.09 Å", "energy_meV_per_magnetic_atom": 17.9}, {"order": "spins opposed in 1/3 of the Cu–Cu pairs at 4.08 Å and 1/3 at 6.09 Å", "energy_meV_per_magnetic_atom": 24}, {"order": "spins opposed in all of the Cu–Cu pairs at 4.08 Å and none at 6.09 Å", "energy_meV_per_magnetic_atom": 141}]}, "ground_state": {"method": "r²SCAN", "program": "dft", "energy_above_hull_meV_per_atom": 30}, "notes_on_the_results": {"notes": ["By their coarse meshes of k-points, the list's energies can be several meV off.", "The polarisation is averaged over about 0.1 eV, and is negative since it favours the minority spin.", "The magnetic order is undecided, since the lowest states are too close to rank with confidence. One of them has opposed spins and no net moment, and the values are for another. The pairs that F bridges at over 140° are Cu–F–Cu at 4.08 Å (180°).", "This is the lowest state found from ten collinear starts. The list's distances and energies, per Cu, are from rougher runs with fewer k-points, on the structure relaxed from parallel spins. With the two compared states relaxed and with the full k-points, the best other state lies 4.0 meV per Cu higher. The list leaves out further states, from +26 up.", "The Cu ions lie on a symmetry axis and, by a rough count from the net moment, may have their d level partly filled, and no run started from a Jahn–Teller distortion that alternates from ion to ion. So r²SCAN could have missed a gap that needs such a distortion, or an order of the orbitals or charges.", "It is a half-metal, with its gap in the majority spin."]}}